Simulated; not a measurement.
{"formula": "CsErTa6Br18", "space_group": "P-31c", "property": "band gap", "method": {"name": "HSE06, without phonons or spin–orbit coupling, but for the values that name the coupling", "program": "our DFT code", "known_error": "We have no test on such crystals, and in our tests on other compounds of early transition metals HSE06 was usually wider than the measured gap, mostly an edge of absorption, by 0.4 to 1.0 eV."}, "notes": ["Real 4f levels can lie within the gap, and absorb light below it.", "The remaining notes are on the crystal's structure and ground state.", "Er is calculated as trivalent, with its 4f electrons held in the core, so their moment and levels are left out. Its PAW file is pslibrary's, regenerated with an added f projector that was set by agreement with VASP.", "The ground state's values with spin–orbit coupling are our DFT code's without it, plus the changes that VASP finds in r²SCAN, since our DFT code can't add it with our PAW files that hold 4f electrons in the core."], "structure": {"cell": {"a": 9.666, "c": 18.075}, "sites": [["Cs", "2c", "1/3", "2/3", 0.25], ["Er", "2d", "2/3", "1/3", 0.25], ["Ta", "12i", 0.0371, 0.188, 0.565], ["Br", "12i", 0.0448, 0.235, 0.338], ["Br", "12i", 0.0823, 0.4499, 0.6615], ["Br", "12i", 0.1444, 0.4237, 0.0009]], "relaxed_in": "r²SCAN+rVV10", "starting_structure": "a calculated one from the Materials Project"}, "values": {"band_gap_eV": 1.7, "gap_type": "direct", "valence_top_at": "Γ", "conduction_bottom_at": "Γ", "least_direct_gap_eV": 1.7, "band_gap_with_spin_orbit_eV": 1.61, "least_direct_gap_with_spin_orbit_eV": 1.61}, "ground_state": {"method": "r²SCAN+rVV10", "program": "our DFT code", "energy_above_hull_meV_per_atom": 0, "band_gap_eV": 1.31, "band_gap_with_spin_orbit_eV": 1.22, "magnetic_order_without_4f_moments": "none"}, "notes_on_the_results": {"notes": ["The gap with spin–orbit coupling is HSE06's, less the 0.09 eV that the coupling takes from the gap in VASP's r²SCAN on this structure. That is only an estimate. The least direct gap with it is estimated in the same way. The coupling can't be added in our DFT code, since our PAW files with 4f electrons in the core are only scalar-relativistic."]}, "run_times": {"this_property": ["Our DFT code, HSE06 single point with band energies (52 atoms, 4 k-points, bands at 2 k-points): 3.9 min on 32 vCPUs (AMD EPYC)."]}}